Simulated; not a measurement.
{"formula": "KCdPuTe3", "space_group": "Cmcm", "property": "refractive index and optical absorption", "method": {"name": "r²SCAN+rVV10 by independent particles, moved to HSE06's gap, without excitons, local fields, phonons or spin–orbit coupling", "program": "dft", "known_error": "We have no test on magnets, and in our tests on 54 other crystals with direct gaps over 1.2 eV, it missed the refractive index measured below the gap by 3% on average."}, "notes": ["Spin–orbit coupling, which is left out, splits a partly filled f shell, and may change the gap and this spectrum markedly.", "The onsets share the error of HSE06's gap. We have no test on such magnets, and in our tests on four magnetic dioxides of actinides HSE06 missed the measured gap by 0.3 eV on average.", "Coordinates of k are in the reciprocal axes of the conventional cell.", "The remaining notes are on the crystal's structure and ground state.", "A partly filled 5f shell has several states in r²SCAN, and a calculation can end in one that is up to 0.1 eV per atom above the lowest, with another gap and another ranking of the magnetic orders.", "r²SCAN+rVV10 can choose the wrong magnetic order, or give one to a crystal that really has none."], "caution": "Some of these results are doubtful; see the notes after them.", "values": {"refractive_index_at_long_wavelengths": 2.5, "electronic_permittivity": 6.24, "refractive_index_at_589_nm": 2.85, "refractive_index_at_589_nm_by_polarisation": {"along a": 3.01, "along b": 2.6, "along c": 2.92}, "birefringence_at_long_wavelengths": 0.162, "birefringence_at_589_nm": 0.416, "abbe_number": null, "onset_of_direct_absorption_at_1_per_μm_eV": 2.13, "onset_above_band_gap_eV": 0.47, "onset_of_direct_absorption_at_10_per_μm_eV": 2.37, "direct_absorption_at_589_nm_per_μm": 0.63, "efficiency_of_an_ideal_solar_cell_0.5_μm_thick_by_direct_absorption_percent": 15.2}, "structure": {"cell": {"a": 4.529, "b": 15.479, "c": 11.875}, "sites": [["K", "4c", 0, 0.2455, 0.25], ["Cd", "4c", 0, 0.5356, 0.25], ["Pu", "4a", 0, 0, 0], ["Te", "4c", 0, 0.9216, 0.25], ["Te", "8f", 0, 0.3642, 0.5546]], "relaxed_in": "r²SCAN+rVV10", "starting_structure": "a calculated one from the Alexandria database"}, "ground_state": {"method": "r²SCAN+rVV10", "program": "dft", "energy_above_hull_meV_per_atom": 4, "magnetic_order": "ferromagnetic", "kind_of_order_is_decided_in_this_method": false}, "notes_on_the_results": {"notes": ["Every transition is moved up by 1.23 eV, which makes the least direct gap 1.98 eV, as in HSE06. The band gap in HSE06 is 1.66 eV, and without phonons nothing is absorbed between the two.", "The transition across r²SCAN+rVV10's least direct gap, at the zone-boundary point k = (0.5, 0.5, 0), is forbidden or nearly so: its Kane energy 2|p|²/m is under 0.01 eV. The first transition at that point whose mean Kane energy is 1 eV or more lies 2.09 eV higher.", "Some polarisation reaches 1 per μm at 2.10 eV, and at 2.28 eV all of them do, a spread of 0.18 eV. By axis, it is first reached at 2.20 eV along a, 2.28 eV along b and 2.10 eV along c.", "Up to 9 eV, the mean ε₂, smoothed by 0.1 eV, has peaks of 2.7 at 2.4 eV, 2.1 at 3.3 eV and 11 at 5.5 eV.", "Light of 589 nm lies above the direct gap, so the index there is the real part of a complex one, which we haven't tested and which can change fast with the wavelength. The mean index doesn't rise from 656 nm to 486, where it is 2.72 and 2.35, so it has no Abbe number.", "Sunlight (AM1.5G) offers 23.7 mA/cm² above the band gap of 1.66 eV, of which a film 500 nm thick on a mirror, with no reflection at its front, absorbs 12.3 by direct transitions. With only the radiative loss of a perfect absorber with that gap, a film's efficiency would be 15.2%. With so indirect a gap a real film also absorbs with a phonon's help, as silicon does, and could be far more efficient. That is as uncertain as the absorption near the edge.", "The shift exceeds the gap that it corrects, so the strength of the absorption near the edge is uncertain. Where that absorption is strong, the index is uncertain too, even at long wavelengths. In a magnet one shift for all transitions is crude, and those within an ion's own shell, which colour many such crystals, are missing. With Pu, spin–orbit coupling could lower the edge by anything from almost nothing to about 1.2 eV, and no value from this spectrum is corrected for that. If p, d or f levels of Pu and Te form a band edge, spin–orbit coupling mixes them, which can brighten a weak or forbidden transition, though not one that parity forbids, and can shrink the spread between polarisations. r²SCAN+rVV10 misplaces the f levels of Pu, so the transitions from or to them are unreliable.", "The remaining notes are on the crystal's structure and ground state.", "The ground state's moments on plutonium are the spins alone, without the orbital moments that spin–orbit coupling brings. The real moments on plutonium, and their order, may be quite different, or they may vanish.", "The magnetic order is undecided, since the lowest states are too close to rank with confidence.", "The gap depends on the order: in r²SCAN+rVV10 and on the same k-points, another state, with opposed spins and no net moment, has a gap that is 0.10 eV wider.", "In r²SCAN+rVV10, a gap as narrow as this crystal's is often half the real one, or less."]}, "run_times": {"this_property": ["HSE06 single point with band energies, 2 runs (12 atoms, 24 k-points, bands at 6 k-points, spin-polarised): 10 to 13 min each on 16 vCPUs (Intel Xeon).", "PBEsol+U single point, 2 runs (12 atoms, 10 k-points, spin-polarised): 11 to 19 s each on 4 vCPUs (AMD EPYC).", "PBEsol+U search for the lowest filling of the orbitals (12 atoms, 10 k-points, spin-polarised, light settings): 1.9 min on 4 vCPUs (AMD EPYC).", "r²SCAN+rVV10 single point with independent-particle optics, 2 runs (12 atoms, 96 k-points, spin-polarised): 97 s (1 k-point for the optics, 45 empty bands) and 8.8 min (96 empty bands, k·p interpolation between the k-points) on 16 vCPUs.", "Together these used 9.1 vCPU-hours."]}}